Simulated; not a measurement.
{"formula": "Cu3SbTe4", "space_group": "Pmn2_1", "property": "band gap", "method": {"name": "HSE06, without phonons or spin–orbit coupling, but for the values that name the coupling", "program": "dft", "known_error": "In our tests HSE06 closed several narrow gaps, of up to 0.3 eV, and an optical one of 0.75 eV. A zero can also be false where the real crystal has a lower symmetry."}, "notes": ["The calculation keeps the crystal's symmetry, so it could miss a gap that needs orbitals or charges to order, or atoms to pair."], "structure": {"cell": {"a": 8.509, "b": 7.309, "c": 7.041}, "sites": [["Cu", "2a", 0, 0.1679, 0], ["Cu", "4b", 0.2496, 0.6692, 0.0023], ["Sb", "2a", 0, 0.8321, 0.5012], ["Te", "2a", 0, 0.1934, 0.6397], ["Te", "2a", 0, 0.8342, 0.0973], ["Te", "4b", 0.2285, 0.3477, 0.1419]], "relaxed_in": "r²SCAN+rVV10", "starting_structure": "a guess, made by putting other elements into another crystal's structure, and relaxing or resizing it with learned potentials"}, "values": {"band_gap_eV": 0.0, "band_gap_with_spin_orbit_eV": 0.0}, "ground_state": {"method": "r²SCAN+rVV10", "program": "dft", "energy_above_hull_meV_per_atom": 39, "band_gap_eV": 0.0, "band_gap_with_spin_orbit_eV": 0.0, "magnetic_order": "none"}, "notes_on_the_results": {"notes": ["When HSE06 is made self-consistent with spin–orbit coupling, there is still no gap.", "The remaining notes are on the crystal's structure and ground state.", "Another structure of this formula, one built by analogy with a form of Cu₃SbSe₄, in space group I-42m, lies 11 meV per atom below the crystal."]}, "run_times": {"this_property": ["HSE06 single point with band energies (16 atoms, 36 k-points, bands at 10 k-points): 1.9 min on 16 vCPUs (AMD EPYC).", "HSE06 single point (16 atoms, 36 k-points): 2.4 min on 16 vCPUs (Intel Xeon).", "r²SCAN+SOC single point with band energies (16 atoms, 72 k-points, with a search for the band edges over many further k-points): 46 s on 16 vCPUs (AMD EPYC).", "HSE06+SOC single point with band energies (16 atoms, 36 k-points, bands at 5 k-points): 22 min on 8 vCPUs (AMD EPYC).", "r²SCAN single point (16 atoms, 24 k-points): 19 s on 4 vCPUs (AMD EPYC).", "r²SCAN single point (16 atoms, 200 k-points): 27 s on 16 vCPUs (AMD EPYC).", "r²SCAN single point with band energies (16 atoms, 96 k-points, bands at 126 k-points): 36 s on 16 vCPUs (AMD EPYC).", "Together these used 4.6 vCPU-hours."]}}